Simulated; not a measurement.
{"formula": "Ti2CoNiPt2Zn2", "space_group": "P-4m2", "property": "orbital make-up of the electronic states", "method": {"name": "r²SCAN, with Löwdin's projections of the states", "program": "our DFT code", "known_error": "In our tests on 61 crystals, our DFT code and VASP agreed within 0.05 eV on a centre and 1 point on a share nine times in ten, but another choice of orbitals often changes a share by 10 to 60% of itself, and typically moves a centre by 0.1 eV, or by 0.3 for an early metal's d and 0.7 for a metal's p."}, "notes": ["Our DFT code projects the states on free atoms' orbitals, made orthogonal by Löwdin's method, and our own script averages over energy, so counts and shares are approximate.", "A shell's centre is the mean energy of the middle 80% of its filled states, over all its element's atoms, and its marks are the means around their 10% and 90% points. Its count includes its share of the bonds, so a formally empty shell has one too.", "In our tests against measurement (in arXiv:1505.05245 and arXiv:2007.11150), r²SCAN put the d states of Zn and Cd 1.6 to 3.2 eV too high.", "Energies are from the Fermi level, and states are counted down to −12 eV, or −17 for Ti 3d and Zn 3d. A shell may have gaps between its marks, so its centre is a mean and needn't be a level. Weight in a distant band can pull a mark far out, and the centre too.", "Densities of states are of both spins, and are converged to about 5%, except beside narrow peaks and in dips. Those at the Fermi level are averaged over about 0.1 eV, so beside a steep edge they take in its tail.", "The rest of the states lies in shells that aren't named, such as most elements' outer s, or in no orbital, as between the atoms. Most metals' empty p shells aren't projected on, so their neighbours' counts and shares take in part of that weight.", "These states are calculated without spin–orbit coupling, which would split Pt 5d.", "The remaining notes are on the crystal's structure and ground state.", "r²SCAN can give a metal moments that are too large, or that the real one lacks, and can choose the wrong order."], "values": {"filled_shells": {"Ti 3d": {"electrons_per_atom": 3.0, "centre_eV": -2.62, "lower_mark_eV": -5.7, "upper_mark_eV": -0.5}, "Co 3d": {"electrons_per_atom": 7.9, "centre_eV": -2.32, "lower_mark_eV": -4.2, "upper_mark_eV": -1.2}, "Ni 3d": {"electrons_per_atom": 8.9, "centre_eV": -1.91, "lower_mark_eV": -3.3, "upper_mark_eV": -0.9}, "Pt 5d": {"electrons_per_atom": 9.0, "centre_eV": -4.3, "lower_mark_eV": -6.2, "upper_mark_eV": -2.5}, "Zn 3d": {"electrons_per_atom": 10.0, "centre_eV": -7.43, "lower_mark_eV": -7.6, "upper_mark_eV": -6.5}}, "states_at_the_fermi_level_per_eV_per_atom": 0.49, "mean_states_per_eV_per_atom_in_ranges_from_the_fermi_level": {"−1.5 to 0 eV": 0.68, "−0.3 to 0 eV": 0.49, "0 to 0.3 eV": 0.51, "0 to 1.5 eV": 0.71}, "shares_at_the_fermi_level_percent": {"Ti 3d": 39, "Ni 3d": 20, "Pt 5d": 12, "Co 3d": 6, "the rest": 23}, "states_at_the_fermi_level_per_eV_per_atom_of_its_element": {"Ti 3d": 0.77, "Co 3d": 0.22, "Ni 3d": 0.77, "Pt 5d": 0.24, "Zn 3d": 0.008}}, "structure": {"cell": {"a": 4.264, "c": 6.039}, "sites": [["Ti", "2g", 0, 0.5, 0.2504], ["Co", "1a", 0, 0, 0], ["Ni", "1c", 0.5, 0.5, 0.5], ["Pt", "1b", 0.5, 0.5, 0], ["Pt", "1d", 0, 0, 0.5], ["Zn", "2g", 0, 0.5, 0.7501]], "relaxed_in": "r²SCAN", "starting_structure": "a calculated one from the Open Quantum Materials Database"}, "ground_state": {"method": "r²SCAN", "program": "our DFT code", "energy_above_hull_meV_per_atom": 0, "magnetic_order": "antiferromagnetic"}, "notes_on_the_results": {"notes": ["Within 1.5 eV of the Fermi level the density of states, per eV and atom and averaged over about 0.1 eV, is highest (1.83) at the upper end of that range. Within 1.5 eV of the Fermi level it is lowest (0.30) at −0.75 eV."]}, "run_times": {"this_property": ["Our DFT code, r²SCAN single point with density of states (16 atoms, 6×6×6 k-mesh, 11×11×11 k-mesh for the density of states, spin-polarised): 5.7 min on 16 vCPUs (Intel Xeon)."]}}